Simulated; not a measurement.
{"formula": "Ti2V2Mo3", "space_group": "C2/m", "property": "magnetic ground state among collinear orders", "method": {"name": "r²SCAN", "program": "dft", "known_error": "On metals of V to Ni other than oxides and halides in our tests, it told rightly whether a magnet has a net moment or is an antiferromagnet in 82 of 96, made strong magnets' net moments 14% too large on average, and gave moments to 13 of 22 that have no magnetic order. Its competing phases and elements may have used any of our builds. Put on one zero, their energies agreed within 0.13 meV per atom in nine of ten, but about one magnetic run in fifty ended in another state."}, "notes": ["The moments are spins alone, and a site's is that within a sphere whose radius is about 0.4 of its atom's shortest bond.", "A label such as Mo2 counts that element's sites, in the structure's order.", "Plain r²SCAN's moments in the antiferromagnetic metals that we tested were about right where the measured ones are large, but 1 to 2 μB too high where those are about 2 μB or less. Plain r²SCAN also gives moments, small or large, to many metals that have no magnetic order."], "caution": "Some of these results are doubtful; see the notes after them.", "values": {"magnetic_order": "antiferromagnetic", "kind_of_order_is_decided_in_this_method": true, "net_moment_μB_per_formula_unit": 0.0, "site_moments_μB": {"Ti": [0.08, -0.08], "V": [1.17, -1.17], "Mo2": [0.03, -0.03]}, "list_of_orders": [{"order": "the ground state's order (spins opposed in half of the V–V pairs at 2.60 Å, all at 3.38 Å and all at 6.21 Å)", "energy_meV_per_magnetic_atom": -38}, {"order": "spins opposed in half of the V–V pairs at 2.60 Å, all at 3.38 Å and none at 6.21 Å", "energy_meV_per_magnetic_atom": -32}, {"order": "spins opposed in all of the V–V pairs at 2.60 Å, all at 3.38 Å and all at 6.21 Å", "energy_meV_per_magnetic_atom": -12.0}, {"order": "spins opposed in none of the V–V pairs at 2.60 Å, all at 3.38 Å and all at 6.21 Å (0.7 μB on V)", "energy_meV_per_magnetic_atom": -5.6}, {"order": "parallel spins (0.6 μB on V)", "energy_meV_per_magnetic_atom": 0}]}, "structure": {"cell": {"a": 9.941, "b": 3.133, "c": 6.967, "beta": 98.29}, "sites": [["Ti", "4i", 0.4289, 0, 0.2923], ["V", "4i", 0.1532, 0, 0.4214], ["Mo", "2a", 0, 0, 0], ["Mo", "4i", 0.2896, 0, 0.86]], "relaxed_in": "r²SCAN", "starting_structure": "a calculated one from the Alexandria database"}, "ground_state": {"method": "r²SCAN", "program": "dft", "energy_above_hull_meV_per_atom": 45}, "notes_on_the_results": {"notes": ["By their coarse meshes of k-points, the list's energies can be several meV off.", "Spins are opposed in half of the V–V pairs at 2.60 Å and in all at 3.13 Å. The spins form (110) layers 0.9 to 2.1 Å apart, two up and two down. Only some starts reach its moments, and DFT often gives such a metal moments that the real one lacks, so this one's may not be real.", "This is the lowest state found from 22 collinear starts. The list's distances and energies, per V, are from rougher runs with fewer k-points, on one structure close to the final one. With the two compared states relaxed and with the full k-points, this state lies 16.9 meV per V below the state without moments. The list leaves out further states, from −1.5 up.", "In its magnetic order, a distortion strains the crystal by up to 0.7% and shifts atoms by up to 0.02 Å, which is averaged out in the structure that is given."]}}